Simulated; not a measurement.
{"formula": "Na3Tl3MnCl8", "space_group": "R-3m", "property": "refractive index and optical absorption", "method": {"name": "r²SCAN+U+rVV10 by independent particles, moved to HSE06's gap, without excitons, local fields, phonons or spin–orbit coupling", "program": "dft", "known_error": "We have no test on magnets, and in our tests on 54 other crystals with direct gaps over 1.2 eV, it missed the refractive index measured below the gap by 3% on average."}, "notes": ["In a magnet one shift for all transitions is crude, and those within an ion's own shell, which colour many such crystals, are missing. If p, d or f levels of Tl form a band edge, spin–orbit coupling mixes them, which can brighten a weak or forbidden transition, though not one that parity forbids, and can shrink the spread between polarisations.", "Spin–orbit coupling, which is left out, narrows the band gap by an estimated 0.17 eV, and may move the onsets by as much.", "The onsets share the error of HSE06's gap. In our tests on 44 magnetic insulators of 3d metals, HSE06 missed the measured gap, mostly an edge of absorption, by 0.7 eV on average, and was usually too wide.", "The remaining notes are on the crystal's structure and ground state.", "In our tests on five chlorides and bromides, the gap in r²SCAN with a U was up to 1.5 eV too narrow.", "With spin–orbit coupling a gap in r²SCAN+U+rVV10 is usually too narrow, so it needn't be nearer the real one than the gap without.", "r²SCAN+U+rVV10 can choose the wrong magnetic order, or give one to a crystal that really has none."], "caution": "The crystal's structure or ground state is in some doubt; see the notes after the results.", "structure": {"cell": {"a": 7.989, "c": 22.167}, "sites": [["Na", "9d", 0.5, 0, 0.5], ["Tl", "9e", 0.5, 0, 0], ["Mn", "3b", 0, 0, 0.5], ["Cl", "6c", 0, 0, 0.2359], ["Cl", "18h", 0.1539, 0.8461, 0.5651]], "relaxed_in": "r²SCAN+U+rVV10 (U = 1.7 eV on Mn)", "starting_structure": "a calculated one from the Alexandria database"}, "values": {"refractive_index_at_long_wavelengths": 1.83, "electronic_permittivity": 3.33, "refractive_index_at_589_nm": 1.87, "refractive_index_at_589_nm_by_polarisation": {"across c": 1.84, "along c": 1.92}, "birefringence_at_long_wavelengths": 0.07, "birefringence_at_589_nm": 0.077, "abbe_number": 26, "onset_of_direct_absorption_at_1_per_μm_eV": 4.69, "onset_above_band_gap_eV": 0.89, "onset_of_direct_absorption_at_10_per_μm_eV": 4.86, "direct_absorption_at_589_nm_per_μm": 0, "efficiency_of_an_ideal_solar_cell_0.5_μm_thick_by_direct_absorption_percent": 0.0}, "ground_state": {"method": "r²SCAN+U+rVV10", "program": "dft", "energy_above_hull_meV_per_atom": 39, "magnetic_order": "antiferromagnetic", "kind_of_order_is_decided_in_this_method": false}, "notes_on_the_results": {"notes": ["Every transition is moved up by 0.71 eV, which makes the least direct gap 4.00 eV, as in HSE06. The band gap in HSE06 is 3.80 eV, and without phonons nothing is absorbed between the two.", "The transition across r²SCAN+U+rVV10's least direct gap is weak: its Kane energy 2|p|²/m is 0.01 eV, as a mean over polarisations (0.02 across c and 0.00 along c). The first transition at that point whose mean Kane energy is 1 eV or more lies 0.93 eV higher.", "Direct absorption that is under 1 per μm, but can still matter in a thick piece, begins at the least direct gap of 4.00 eV.", "Some polarisation reaches 1 per μm at 4.66 eV, and at 4.76 eV all of them do, a spread of 0.10 eV. By axis, it is first reached at 4.75 eV across c and 4.66 eV along c.", "Up to 11 eV, the mean ε₂, smoothed by 0.1 eV, has peaks of 3.5 at 6.1 eV, 4.9 at 7.3 eV and 3.3 at 10.4 eV.", "The remaining notes are on the crystal's structure and ground state.", "The magnetic order is undecided, since the lowest states are too close to rank with confidence. The spins lie 8.0 Å or more apart and hardly couple, so they would be paramagnetic at all but the lowest temperatures.", "The ground state's band edges weren't searched for again with spin–orbit coupling, so its gap with that may be too wide."]}, "run_times": {"this_property": ["HSE06 single point with band energies (30 atoms, 8 k-points, bands at 4 k-points, spin-polarised): 80 s on 32 vCPUs (Intel Xeon).", "r²SCAN+U+rVV10 single point with independent-particle optics (30 atoms, 64 k-points, 293 bands, k·p interpolation between the k-points, spin-polarised): 1.8 min on 16 vCPUs (AMD EPYC).", "r²SCAN+U+rVV10 single point with independent-particle optics (30 atoms, 64 k-points, 1 k-point for the optics, 73 empty bands, spin-polarised): 41 s on 16 vCPUs (AMD EPYC).", "Together these used 83 vCPU-minutes."]}}